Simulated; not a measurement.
{"formula": "La4IrCu", "space_group": "P2_1/m", "property": "optical response and colour of a metal", "method": {"name": "r²SCAN", "program": "dft", "known_error": "In our tests on 21 metals, its reflectance near 633 nm missed the measured one by 4 percentage points in the median, but by 19 to 28 in copper, TiN and AuAl₂, and in an earlier test by 38 in VN."}, "notes": ["The spectrum is that of independent particles, without local fields or spin–orbit coupling. The free electrons' damping isn't calculated, but taken as 0.1 eV. The transitions between bands are smeared by 0.1 eV, and their lifetimes, which would smooth peaks and dips, are left out.", "A reflectance is a flat surface's at normal incidence, and the colour is that of its mirror reflection in daylight. They and ε are means over polarisations. The film is free-standing and has that mean ε, and the sunlight is AM1.5G. The sphere is far smaller than the wavelength, and a value for a range is a mean over photon energy. The dip is the lowest clear local minimum from 390 to 750 nm, and its place is only rough.", "r²SCAN misplaces the f levels of La, so the transitions from or to them are unreliable.", "The lowest plasmon is taken as the first energy at which ε₁ rises through zero with an ε₂ under 2, or under 5 if that zero is sharp. The strongest peak of energy loss can lie far higher. Over 8 eV ε₁ often grazes zero, so the plasmon can be many eV wide, and another zero could have counted. Its energy hasn't been tested against measurement."], "values": {"unscreened_plasma_energy_of_free_electrons_eV": 2.81, "least_unscreened_plasma_energy_over_polarisations_eV": 2.37, "polarisation_of_plasmon_and_onset": "in the direction in which the crystal conducts best", "lowest_plasmon_eV": 11.1, "interband_onset_eV": null, "reflectance_percent": {"450 nm": 44, "550 nm": 59, "633 nm": 65, "650 nm": 66}, "permittivity_at_633_nm": {"ε1": -9.9, "ε2": 15}, "dip_in_reflectance": {"wavelength_nm": 440, "reflectance_percent": 44}, "interband_ε2": {"0.5 eV": 89, "0.75 eV": 56, "1 eV": 43, "1.25 eV": 36, "1.5 eV": 27, "2 eV": 15, "3 eV": 10, "5 eV": 7.2}, "plasmonic_quality_−ε1/ε2_at_633_nm": 0.65, "colour_CIELAB": {"L*": 81, "a*": 0, "b*": 13, "C*": 13}, "sunlight_absorbed_by_an_opaque_piece_percent": 37, "daylight_through_a_10_nm_film_percent": 33, "width_of_hyperbolic_range_eV": 0.0, "absorption_of_a_small_sphere_in_water_um2_per_um3": {"400 to 700 nm": 22, "700 to 1350 nm": 4.4}, "mean_interband_ε2_from_800_to_2500_nm": 47}, "structure": {"cell": {"a": 6.558, "b": 7.189, "c": 7.974, "beta": 108.35}, "sites": [["La", "2e", 0.0594, 0.25, 0.3825], ["La", "2e", 0.0607, 0.25, 0.8965], ["La", "4f", 0.492, 0.0034, 0.758], ["Ir", "2e", 0.7349, 0.25, 0.0576], ["Cu", "2e", 0.7154, 0.25, 0.5559]], "relaxed_in": "r²SCAN", "starting_structure": "a calculated one from the Alexandria database"}, "ground_state": {"method": "r²SCAN", "program": "dft", "energy_above_hull_meV_per_atom": 43, "magnetic_order": "none"}, "notes_on_the_results": {"notes": ["The free electrons' plasma energy is 2.81 eV (3.3 at 31° from c, 2.7 at 13° from a and 2.4 along b). The plasmon is given for light polarised in the direction in which the crystal conducts best. That polarisation's ε₁ first rises through zero at 3.08 eV, but with an ε₂ of 11 that is too damped to count as a plasmon. The lowest zero that is sharp, or has little loss, is the plasmon at 11.10 eV.", "For light polarised in the direction in which the crystal conducts best, the ε₂ of the transitions between bands is already over 1 at 0.3 eV, the lowest energy that is looked at, so no onset is given. A clear window, in which it stays under 1 just above the plasmon, is looked for only where the plasmon lies under 5 eV.", "At 633 nm, depending on the polarisation, the reflectance runs from 60 to 68%, a contrast of 8 points.", "The absorption of a small sphere of it in water has no strong, clear peak between 0.5 and 5 eV, but rises to 72 μm² per μm³ by 5 eV. The sphere's plasmon needs ε₁ near −3.5 and a small ε₂.", "From 2.89 eV to 3.57 eV, ε₁ is negative for one polarisation and positive for another. But to count as hyperbolic it has to be larger in size than ε₂ in both, and no such range is 0.05 eV wide. Within that stretch it comes nearest at 3.28 eV, where ε is −2.1 + 11i at 9° from a and 0.66 + 11i nearly perpendicular to the ab plane."]}, "run_times": {"this_property": ["r²SCAN single point with independent-particle optics (12 atoms, 160 k-points, 285 bands, k·p interpolation between the k-points): 2.0 min on 16 vCPUs (AMD EPYC)."]}}